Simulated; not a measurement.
{"formula": "SrCa4Ga2", "space_group": "P2_1/m", "property": "electric field gradients and quadrupole couplings", "method": {"name": "r²SCAN", "program": "dft", "known_error": "These runs use the DFT code's usual PAW data, as the ground state did."}, "notes": ["The gradients are for atoms at rest. Vzz is the tensor's principal value of largest size. A coupling is the size of eQVzz/h, for the isotope's tabulated quadrupole moment Q (Stone, IAEA, INDC(NDS)-0833, 2021). A site's number counts its element's sites in the structure's order.", "The gradients are those of the magnetic state, whose order, uneven filling of the orbitals or slight distortion can give a site a gradient or an asymmetry that the structure's symmetry forbids. Where it makes a site's atoms differ, the largest is given. An NQR line leaves out the hyperfine field of that order, which would split it."], "caution": "Some of these results are doubtful; see the notes after them.", "structure": {"cell": {"a": 8.452, "b": 6.83, "c": 8.909, "beta": 112.07}, "sites": [["Sr", "2e", 0.0024, 0.25, 0.1474], ["Ca", "2e", 0.3835, 0.25, 0.0154], ["Ca", "2e", 0.6597, 0.25, 0.7291], ["Ca", "4f", 0.2391, 0.4997, 0.5727], ["Ga", "2e", 0.03, 0.25, 0.7343], ["Ga", "2e", 0.4204, 0.25, 0.372]], "relaxed_in": "r²SCAN", "starting_structure": "a calculated one from the Alexandria database"}, "values": {"sites": {"Sr": {"Vzz_1e21_V_per_m2": 3.43, "asymmetry": 0.73, "isotope": "87Sr", "quadrupole_coupling_size_MHz": 25.3, "highest_NQR_line_MHz": 4.03}, "Ca1": {"Vzz_1e21_V_per_m2": -3.68, "asymmetry": 0.22, "isotope": "43Ca", "quadrupole_coupling_size_MHz": 3.63, "highest_NQR_line_MHz": 0.773}, "Ca2": {"Vzz_1e21_V_per_m2": -0.62, "asymmetry": 0.59, "isotope": "43Ca", "quadrupole_coupling_size_MHz": 0.609, "highest_NQR_line_MHz": 0.126}, "Ca3": {"Vzz_1e21_V_per_m2": -2.32, "asymmetry": 0.71, "isotope": "43Ca", "quadrupole_coupling_size_MHz": 2.29, "highest_NQR_line_MHz": 0.464}, "Ga1": {"Vzz_1e21_V_per_m2": 1.28, "asymmetry": 0.92, "Vzz_axis": "along b", "isotope": "69Ga", "quadrupole_coupling_size_MHz": 5.28, "highest_NQR_line_MHz": 2.99}, "Ga2": {"Vzz_1e21_V_per_m2": 7.73, "asymmetry": 0.8, "Vzz_axis": "along b", "isotope": "69Ga", "quadrupole_coupling_size_MHz": 31.9, "highest_NQR_line_MHz": 17.6}}}, "ground_state": {"method": "r²SCAN", "program": "dft", "energy_above_hull_meV_per_atom": 56, "magnetic_order": "ferrimagnetic", "kind_of_order_is_decided_in_this_method": false}, "notes_on_the_results": {"notes": ["At Sr, Ca1, Ca2 and Ca3, a coarser mesh of k-points may change the gradient by up to a quarter, or by 0.04 × 10²¹ V/m² where it is small.", "Where the asymmetry is near 1, Vzz's sign and axis say little.", "The remaining notes are on the crystal's structure and ground state.", "DFT often gives a metal weak moments that the real one lacks, so this one's may not be real."]}, "run_times": {"this_property": ["r²SCAN single point with electric field gradients (14 atoms, 420 k-points, spin-polarised): 3.8 min on 16 vCPUs (Intel Xeon).", "r²SCAN single point with electric field gradients on a coarser k-mesh as a check (14 atoms, 180 k-points, spin-polarised): 1.8 min on 16 vCPUs (Intel Xeon).", "Together these used 89 vCPU-minutes."]}}